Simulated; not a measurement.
{"formula": "ZrCoNiGa", "space_group": "F-43m", "property": "optical response and colour of a metal", "method": {"name": "r²SCAN", "program": "dft", "known_error": "In our tests on 21 metals, its reflectance near 633 nm missed the measured one by 4 percentage points in the median, but by 19 to 28 in copper, TiN and AuAl₂, and in an earlier test by 38 in VN."}, "notes": ["The spectrum is that of independent particles, without local fields or spin–orbit coupling. The free electrons' damping isn't calculated, but taken as 0.1 eV. The transitions between bands are smeared by 0.1 eV, and their lifetimes, which would smooth peaks and dips, are left out.", "A reflectance is a flat surface's at normal incidence, and the colour is that of its mirror reflection in daylight. They and ε are means over polarisations. The film is free-standing and has that mean ε, and the sunlight is AM1.5G. The sphere is far smaller than the wavelength, and a value for a range is a mean over photon energy. The dip is the lowest clear local minimum from 390 to 750 nm, and its place is only rough.", "These are the figures of the magnetic order that is given, and can change much with that order. The plasma energy and colour can be far off if the moments are false.", "The lowest plasmon is taken as the first energy at which ε₁ rises through zero with an ε₂ under 2, or under 5 if that zero is sharp. The strongest peak of energy loss can lie far higher. Over 8 eV ε₁ often grazes zero, so the plasmon can be many eV wide, and another zero could have counted. Its energy hasn't been tested against measurement.", "The remaining notes are on the crystal's structure and ground state.", "r²SCAN puts the magnetic metals Cr, Fe and Co too low in energy beside many of their compounds, so one that has been made can seem unstable, most of all where that element is among its competing phases.", "r²SCAN can give a metal moments that are too large, or that the real one lacks, and can choose the wrong order."], "structure": {"cell": {"a": 6.084}, "sites": [["Zr", "4a", 0, 0, 0], ["Co", "4c", 0.25, 0.25, 0.25], ["Ni", "4d", 0.75, 0.75, 0.75], ["Ga", "4b", 0.5, 0.5, 0.5]], "relaxed_in": "r²SCAN", "starting_structure": "a calculated one from the Open Quantum Materials Database"}, "values": {"unscreened_plasma_energy_of_free_electrons_eV": 3.31, "lowest_plasmon_eV": 15.68, "interband_onset_eV": null, "reflectance_percent": {"450 nm": 40, "550 nm": 52, "633 nm": 59, "650 nm": 58}, "permittivity_at_633_nm": {"ε1": 9.2, "ε2": 35}, "dip_in_reflectance": {"wavelength_nm": 470, "reflectance_percent": 38}, "interband_ε2": {"0.5 eV": 8.6, "0.75 eV": 11, "1 eV": 14, "1.25 eV": 14, "1.5 eV": 16, "2 eV": 33, "3 eV": 15, "5 eV": 12}, "colour_CIELAB": {"L*": 77, "a*": 4, "b*": 14, "C*": 14}, "sunlight_absorbed_by_an_opaque_piece_percent": 51, "daylight_through_a_10_nm_film_percent": 23, "absorption_of_a_small_sphere_in_water_um2_per_um3": {"400 to 700 nm": 11, "700 to 1350 nm": 2.9}, "mean_interband_ε2_from_800_to_2500_nm": 13}, "ground_state": {"method": "r²SCAN", "program": "dft", "energy_above_hull_meV_per_atom": 19, "magnetic_order": "ferromagnetic"}, "notes_on_the_results": {"notes": ["The mean ε₁ first rises through zero at 0.61 eV, but with an ε₂ of 14 that is too damped to count as a plasmon. The lowest zero that is sharp, or has little loss, is the plasmon at 15.68 eV.", "Up to 8 eV, the mean ε₂ of the transitions between bands has local peaks of 34 at 1.9 eV and 21 at 4.0 eV. It is already over 1 at 0.3 eV, the lowest energy that is looked at, so no onset is given. A clear window, in which it stays under 1 just above the plasmon, is looked for only where the plasmon lies under 5 eV.", "Between 0.5 and 5 eV, a small sphere of it in water absorbs with its most prominent peak at 2.45 eV, where its cross-section for each volume is 17 μm² per μm³ and ε is 2.7 + 13i. By 5 eV that cross-section has risen further, to 45. The sphere's plasmon needs ε₁ near −3.5 and a small ε₂."]}, "run_times": {"this_property": ["r²SCAN single point with independent-particle optics (4 atoms, 16×16×16 k-mesh, 66 bands, k·p interpolation between the k-points, spin-polarised): 2.2 min on 4 vCPUs (AMD EPYC)."]}}